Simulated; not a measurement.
{"formula": "VPt9Ga2", "space_group": "P4/mmm", "property": "magnetocrystalline anisotropy and orbital moments", "method": {"name": "r²SCAN with spin–orbit coupling, in the projected form, by second variation, summed by tetrahedra", "program": "dft", "known_error": "On 20 ferromagnetic metals in our tests, given their measured structures and orders, it had the measured easy direction for 16 and the anisotropy constant within a factor of two for 10, but another order can reverse its sign. r²SCAN has no unique form for spins that can tilt. On 60 random magnets with small cells, in the DFT code but with smearing, older PAW data and coarser k-meshes, the spin–orbit part in its multicollinear form, which we trust less, differed from the projected form's by a median of 21%, and had the other sign for 6. In the projected form, second variation came within 10% of self-consistent runs for 56 of the 58 of those that had both."}, "notes": ["With so heavy an element, second variation can be a third off a self-consistent result.", "The anisotropy is for 0 K, and includes the dipolar energy. We haven't tested the orbital moments against measurements.", "An element's sites are numbered as they come in the structure.", "The remaining notes are on the crystal's structure and ground state.", "r²SCAN can give a metal moments that are too large, or that the real one lacks, and can choose the wrong order."], "caution": "The crystal's structure or ground state is in some doubt; see the notes after the results.", "structure": {"cell": {"a": 3.903, "c": 11.713}, "sites": [["V", "1a", 0, 0, 0], ["Pt", "1c", 0.5, 0.5, 0], ["Pt", "2e", 0, 0.5, 0.5], ["Pt", "2h", 0.5, 0.5, 0.3317], ["Pt", "4i", 0, 0.5, 0.1629], ["Ga", "2g", 0, 0, 0.3362]], "relaxed_in": "r²SCAN", "starting_structure": "a calculated one, made by putting other elements into a structure from the Materials Project or the Crystallography Open Database and relaxing it with the learned potential PET-OMat"}, "values": {"anisotropy_constant_MJ_per_m3": 1.16, "anisotropy_energy_meV_per_magnetic_atom": 1.3, "easy_axis": "c", "direction_is_clear_of_the_k_point_error": true, "spin_magnetisation_T": 0.07, "orbital_moments_μB": {"spins along c": {"V": 0.06, "Pt1": 0.055, "Pt2": 0.004, "Pt3": 0.01, "Pt4": 0.024}, "spins along a": {"V": 0.055, "Pt1": 0.035, "Pt2": 0.007, "Pt3": 0.01, "Pt4": 0.017}}}, "ground_state": {"method": "r²SCAN", "program": "dft", "energy_above_hull_meV_per_atom": 0, "magnetic_order": "ferromagnetic", "kind_of_order_is_decided_in_this_method": false}, "notes_on_the_results": {"notes": ["Spin–orbit coupling is added to the collinear state by second variation. In r²SCAN the spin moments within atomic spheres are V 1.33, Pt1 −0.06, Pt2 −0.03, Pt3 −0.04, Pt4 −0.04 μB.", "The easy axis is c. Spins at right angles to it, along a, cost 1.29 meV per magnetic atom more, so K = 1.16 MJ/m³, to within about 0.06 from the k-points and how they are summed.", "In meV per magnetic atom, the energy along a less that along c is made of +1.30 from spin–orbit coupling in second variation with smearing, +0.00 from removing the smearing and −0.01 from the dipolar fields between the atoms (without a sample's shape). Half the change in each element's spin–orbit energy is V −0.11, Pt +1.51, Ga +0.00. That splits what two elements cause together equally between them, and would add up to the first part if second order were exact.", "Orbital moments are means over a site's atoms, projected on orthogonalised (Löwdin) atomic orbitals, in second variation, and positive where parallel to the atom's spin.", "The anisotropy field 2|K|/M would be 44.1 T and the hardness 18.27, but no field, magnetic hardness or energy product is given as a value where μ₀M is under 0.2 T.", "The dipolar part is summed over the spin density of the run without spin–orbit coupling. It leaves out each atom's field on itself, taking an atom to be all the points that lie nearest to it.", "In its projected form, r²SCAN sees the spin density only along the direction that is being tested, so a tilt of the spins away from that direction has no exchange field.", "The finest k-mesh has 1,600 points. The directions' energies are summed on it by tetrahedra, which have no smearing but converge more slowly with the k-mesh. The density, the spin and orbital moments and the elements' shares have a Gaussian smearing of 0.1 eV. The PAW data and the cutoff, of 627 eV, are the defaults of the DFT code.", "The remaining notes are on the crystal's structure and ground state.", "The magnetic order is undecided, since the lowest states are too close to rank with confidence."]}, "run_times": {"this_property": ["r²SCAN single point (12 atoms, 200 k-points, spin-polarised): 51 s on 4 vCPUs (Intel Xeon).", "NumPy and SciPy, dipolar sum over the spin density: 13 s on 4 vCPUs (Intel Xeon).", "r²SCAN single point with force-theorem magnetic anisotropy, continued from the converged state (12 atoms, 200 k-points, 1,600-point k-mesh for the non-self-consistent bands, spin-polarised): 6.6 min on 4 vCPUs (Intel Xeon).", "Together these used 31 vCPU-minutes."]}}